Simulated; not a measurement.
{"property": "capture of carriers at a defect's level", "host": "4H-SiC", "formula": "SiC", "space_group": "P6_3mc", "defect": "an interstitial C next to an interstitial F", "symbol": "C_i–F_i", "level": "(-1/-2)", "series": ["Capture at the levels of C_i–F_i in 4H-SiC", "Capture at the (-1/-2) level of C_i in 4H-SiC, alone and with a neighbouring defect", "Capture at the (-1/-2) level of F_i in 4H-SiC, alone and with a neighbouring defect"], "method": "Every value is calculated by DFT, and not measured, in our plane-wave PAW DFT code. Each is under its method's name: the screened hybrid HSE06; DD-r²SCAN, which is r²SCAN with a share of 1/ε∞ = 0.151 of unscreened exact exchange; the middle-range hybrid HISS; or plain r²SCAN, whose gap is too narrow. The cell has 160 sites, on r²SCAN's lattice, with a shifted 2×2×2 k-mesh and smooth cutoffs centred on 510 eV (HSE06 and HISS) and 570 eV (DD-r²SCAN and r²SCAN). Each charge's start came from a search of many sites, shapes and spins in r²SCAN and HSE06, on an earlier build. HSE06 relaxed those starts. To find two states that a downhill path joins, one charge's structure is then given the other charge and relaxed. Each method relaxed both states at those spins, and followed each along the line through the minima, with closed shells kept unpolarised. Lower electronic states were searched for at both minima's structures, and not at the other points. The points take a looser SCF tolerance than the default, which moved a test's energy by under 0.2 meV. Where the carrier leaves its orbital on the defect, the difference of the two curves is extended as a straight line. Levels have Kumagai and Oba's correction (Phys. Rev. B 89, 195205), and count from that method's own band edges. The ions beyond the cell are added, as a second vibration that a point charge displaces, to the relaxation energies, Huang–Rhys factors, light, barriers and cross-sections. Cross-sections follow Alkauskas, Yan and Van de Walle (Phys. Rev. B 90, 075202), on each method's anharmonic curves. All take HSE06's electron–phonon coupling with the bands within 26 meV of the edge, uncorrected for the cell's charge, and a point charge's Sommerfeld factor at HSE06's harmonic mean mass. That analysis is by our own code. There is no spin–orbit coupling, dispersion term, vibrational entropy or narrowing of the gap by vibrations.", "lab_check": {"result": "This kind missed most of the marks that were set before it was compared with measurements. Only its levels passed. The figures are HSE06's, mostly for Si, Ge and GaN, and no gate oxide or silicon nitride was checked.", "levels": "Passed in HSE06 and DD-r²SCAN, and missed in the other two. 55 of 57 were found, and missed by 0.13 eV on average (10% of the gap), and by up to 0.67. DD-r²SCAN's missed by 0.13, HISS's by 0.18 and r²SCAN's by 0.28. Differences within a host missed by 0.14 eV, which is 90% of their mean size, though those over 0.2 eV had the right sign in 93% of pairs. The only three in oxides (Ga₂O₃ and ZnO) were all about 0.4 eV too shallow (34 to 71% of their depth). HSE06's gaps of GaN and AlN are 8% too narrow, and the other hybrids' 5 to 16% too wide. Oxides' gaps may be further off.", "relaxation_energies": "Missed. 20 were too large by 0.17 eV on average (53% of the measured mean), as an offset and not a factor, and the other hybrids' were larger still. In GaN about 0.07 eV of that comes from how the measured ones are defined. Changes within a host were good to 28%, and those over 0.1 eV had the right sign in 96% of pairs. Ten phonon energies were 37% too low, largely as they leave out the ions beyond the cell.", "light": "Missed. All 16 energies were too low, by 0.45 eV on average (17%; DD-r²SCAN's missed by 12% and HISS's by 11%) and by up to 1.3 in ZnO, though changes over 0.2 eV within a host all had the right sign. Ten widths in GaN were within 11% on average, but their order was unreliable.", "cross_sections": "Missed badly. 30 of 44 got a value. The 16 that release under three times their relaxation energy were off by a median factor of 10, and by up to 10⁵. The other 14 were off by a median factor of about 6,000, and by up to 10¹⁰ or more, nearly all too low, as were all 7 at attractive centres.", "barriers": "Missed. The cross-sections' own had a value for only 11, which missed by 0.02 eV on average, or as much as their size. Of the 16 classical barriers on the curves, 8 were under 0.1 eV, and the rest were 0.12 to 2.3 eV. So a high barrier or a small cross-section here doesn't show that the real capture is slow."}, "known_error": "A random sample, of 69 levels of 25 defects, was repeated in HSE06 in a cell about twice as large, at one k-point. In gaps over 2 eV the levels moved by 0.3% of the gap on average, the relaxation energies by 1.5% of their mean and the barriers by 5% of theirs. In narrower gaps those were 1.3%, 7% and 27%, the last mostly in a few cases. Cross-sections typically moved under twofold, but at worst by over 10⁵ (in Ge). By the later, fuller set of those repeats, about one in nine distances between the minima, and one in seven Huang–Rhys factors, moved by 10% or more. Searching 26 crossings in all coordinates changed their barriers by about 20% of their mean, and lowered 5 by over 0.1 eV. In a small cell, VASP's HSE06 repeated 172 sums of the two relaxation energies to 0.3% of their mean in the wider gaps, and to 0.5% in the narrower. In one more it ended in another electronic state, and was 55% higher. A barrier that rests on an extended curve is rough. Searching 61 defects again, with three times the random moves, found a lower state at 7 of their 183 stable charges (4%).", "definitions": "Q is the mass-weighted distance along the straight line from the higher charge's minimum (x = 0) to the lower's (x = 1). A charge's relaxation energy is its energy at the other's structure above its own minimum. Its phonon energy is from the cell's curvature along Q about that minimum, and its Huang–Rhys factor counts the phonons in its relaxation. A barrier on the curves is the least classical energy at which the two states meet, with the carrier at its band's edge. Tunnelling or a crossing off the line can make a real activation energy far lower, and a repulsive centre's field adds to it. Marcus's is (released − λ)²/4λ, for the mean relaxation energy λ, where the two are within twofold. A capture is inverted if it releases more than the final charge's relaxation energy. Light's energies are vertical ones, between the level and that band's edge. They're given where they lie in the gap and both charges keep the carrier on the defect, and don't show that it glows. A width is at half height, for a Gaussian. It takes one vibration along the line for all those in the cell, and so is narrower than they would give wherever soft and stiff ones both take part. A cross-section is for direct capture by many phonons alone, into one final structure, and is the coefficient over √(3kT/m), with the density-of-states mass. It leaves out capture through excited or hydrogen-like states, other vibrations, Auger capture and light, so a real one can be far larger. The carrier is taken to be in its band, though many oxides trap holes by themselves. A host's atom between the sites, with an empty site beside it, has sometimes just swung aside by about 1 Å, with its bonds whole. A small v is a vacancy.", "notes_with_values_in_HSE06_unless_they_name_another_method": ["Some of these results are doubtful; see the notes after them."], "band_gap_eV": {"HSE06": 3.14, "DD-r²SCAN": 3.5, "HISS": 3.68, "r²SCAN": 2.61}, "level_above_valence_band_eV": {"HSE06": 2.66, "DD-r²SCAN": 2.74, "HISS": 2.98, "r²SCAN": 2.2}, "distance_between_the_minima_u½Å": {"HSE06": 0.97, "DD-r²SCAN": 0.98, "HISS": 1.0, "r²SCAN": 0.94}, "longest_move_of_an_atom_Å": {"HSE06": 0.09, "DD-r²SCAN": 0.1, "HISS": 0.1, "r²SCAN": 0.09}, "part_of_each_relaxation_energy_from_ions_beyond_the_cell_eV": 0.09, "states": [{"charge": -1, "net_spin_μB": 0, "structure_in_HSE06": "One F lies between the sites, with 4 Si at 1.89 to 2.10 Å and 6 C at 2.27 to 2.36 Å. One C lies 0.78 Å from a 4-fold site of C, with 1 C at 1.37 Å and 3 Si at 1.84 to 2.06 Å. Those two atoms are 2.36 Å apart. Of the host's other atoms, these have drawn apart: Si–C from 1.88 to 2.86 Å.", "relaxation_energy_eV": {"HSE06": 0.57, "DD-r²SCAN": 0.58, "HISS": 0.65, "r²SCAN": 0.51}, "phonon_energy_meV": {"HSE06": 66, "DD-r²SCAN": 66, "HISS": 69, "r²SCAN": 64}, "Huang_Rhys_factor": {"HSE06": 8.1, "DD-r²SCAN": 8.2, "HISS": 8.9, "r²SCAN": 7.4}}, {"charge": -2, "net_spin_μB": 1, "structure_in_HSE06": "One F lies between the sites, with 4 Si at 1.90 to 2.05 Å and 7 C at 2.28 to 2.45 Å. One C lies 0.81 Å from a 4-fold site of C, with 1 C at 1.45 Å and 3 Si at 1.79 to 1.96 Å. Those two atoms are 2.38 Å apart. Of the host's other atoms, these have drawn apart: Si–C from 1.88 to 2.87 Å.", "relaxation_energy_eV": {"HSE06": 0.57, "DD-r²SCAN": 0.59, "HISS": 0.65, "r²SCAN": 0.51}, "phonon_energy_meV": {"HSE06": 67, "DD-r²SCAN": 68, "HISS": 71, "r²SCAN": 65}, "Huang_Rhys_factor": {"HSE06": 7.9, "DD-r²SCAN": 8.1, "HISS": 8.7, "r²SCAN": 7.2}}], "electron_capture": {"reaction": "C_i–F_i(-1) + e⁻ → C_i–F_i(-2)", "centre": "repulsive", "energy_released_eV": {"HSE06": 0.48, "DD-r²SCAN": 0.77, "HISS": 0.7, "r²SCAN": 0.4}, "barrier_on_the_curves_eV": {"HSE06": 0.0, "DD-r²SCAN": 0.01, "HISS": 0.0, "r²SCAN": 0.01}, "Marcus's_barrier_eV": {"HSE06": 0.0, "DD-r²SCAN": 0.01, "HISS": 0.0, "r²SCAN": 0.01}, "emitted_light_eV": {"DD-r²SCAN": 0.18}, "absorbed_light_that_frees_the_carrier_eV": {"HSE06": 1.05, "DD-r²SCAN": 1.34, "HISS": 1.34, "r²SCAN": 0.91}, "direct_multiphonon_cross_section_at_300_K_cm²": {"HSE06": 1.3e-16, "DD-r²SCAN": 1.2e-16, "HISS": 1.5e-16, "r²SCAN": 1.1e-16}, "its_range_among_the_hybrids_in_decades": 0.1, "in_HSE06": {"coupling_eV_per_u½Å": 0.087, "coupling_taken_at": "C_i–F_i(-2)", "Sommerfeld_factor_at_300_K": 0.014, "coefficient_at_300_K_cm³_per_s": 2.5e-09, "cross_section_cm²": {"150 K": 3.9e-17, "450 K": 1.9e-16}, "its_activation_energy_near_300_K_eV": 0.03}}, "hole_capture": {"reaction": "C_i–F_i(-2) + h⁺ → C_i–F_i(-1)", "centre": "attractive", "energy_released_eV": {"HSE06": 2.66, "DD-r²SCAN": 2.74, "HISS": 2.98, "r²SCAN": 2.2}, "barrier_on_the_curves_eV": {"HSE06": "over 2.5", "DD-r²SCAN": "over 2.5", "HISS": "over 2.5"}, "Marcus's_barrier_eV": {"HSE06": 1.92, "DD-r²SCAN": 1.98, "HISS": 2.09, "r²SCAN": 1.39}, "emitted_light_eV": {"HSE06": 2.09, "DD-r²SCAN": 2.16, "HISS": 2.34, "r²SCAN": 1.69}, "its_width_at_0_K_eV": {"HSE06": 0.48, "DD-r²SCAN": 0.48, "HISS": 0.51, "r²SCAN": 0.45}, "absorbed_light_that_frees_the_carrier_eV": {"DD-r²SCAN": 3.33, "HISS": 3.64}, "doubts_on_the_cross_section": "In HSE06 the capture releases over three times its relaxation energy, where one vibration gives far too little, and other routes usually take over. An attractive centre often captures much faster through its hydrogen-like states.", "direct_multiphonon_cross_section_at_300_K_cm²": {"HSE06": "under 1e-24", "DD-r²SCAN": "under 1e-24", "HISS": "under 1e-24", "r²SCAN": 8.8e-23}, "in_HSE06": {"coupling_eV_per_u½Å": 0.019, "coupling_taken_at": "C_i–F_i(-1)", "Sommerfeld_factor_at_300_K": 27.0}}, "agreement_between_methods": {"the_level_lies": {"in the gap's upper half": "HSE06, DD-r²SCAN, HISS and r²SCAN"}, "the_lower_barrier_on_the_curves_is": {"the electron's": "HSE06, DD-r²SCAN, HISS and r²SCAN"}, "the_electron's_capture_is": {"not inverted": "HSE06 and r²SCAN", "inverted": "DD-r²SCAN and HISS"}, "the_hole's_capture_is": {"inverted": "HSE06, DD-r²SCAN, HISS and r²SCAN"}, "range_of_λ_among_the_hybrids_as_percent_of_its_mean": 14}, "atoms_in_HSE06": {"orbital_that_takes_the_carrier": "By Löwdin's projections at x = 0.5 and one k-point, which can make like atoms differ, it has 30% on C1 (mostly p), 27% on C2 (mostly p), 6% on C8 (mostly p) and 6% on C7 (mostly p), and 4% on the half of the atoms that is furthest from the defect.", "bonds_and_near_distances_that_change_most_Å_from_-1_to_-2": ["Si5–C2 2.040 → 1.904", "C1–Si5 2.058 → 1.956", "C1–C2 1.367 → 1.447", "Si1–C1 1.844 → 1.791", "Si6–F1 2.099 → 2.048", "Si3–C2 1.846 → 1.796"], "columns": "atom | place at x = 0, in Å from the defect's middle | move to x = 1, in Å | moments at x = 0 and 1, in μB | Bader charges likewise", "nearest_atoms": ["C1 | -0.34 0.86 -0.74 | -0.05 0.02 0.05 | 0.00 0.25 | -1.49 -1.78", "F1 | 0.34 -0.86 0.74 | 0.00 -0.05 -0.01 | 0.00 0.00 | -0.99 -0.99", "C2 | 1.02 0.87 -0.73 | 0.03 0.03 0.06 | 0.00 0.21 | -1.52 -1.84", "Si1 | -1.40 -0.29 0.25 | 0.00 0.00 -0.02 | 0.00 0.05 | 2.90 2.90", "Si2 | 0.34 0.74 -2.47 | 0.00 -0.02 0.09 | 0.00 0.03 | 2.91 2.92", "Si3 | 2.08 -0.29 0.25 | -0.01 0.01 -0.02 | 0.00 0.05 | 2.90 2.90", "Si4 | 0.34 -1.12 2.67 | 0.00 0.00 -0.01 | 0.00 0.00 | 2.87 2.86", "Si5 | 0.35 2.56 0.19 | 0.01 -0.08 -0.04 | 0.00 0.10 | 2.84 2.88", "Si6 | 0.35 -2.88 0.16 | 0.00 0.01 0.00 | 0.00 0.00 | 2.86 2.86", "C3 | -1.31 -0.23 2.16 | 0.00 -0.01 -0.01 | 0.00 0.01 | -2.83 -2.84", "C4 | 2.00 -0.23 2.17 | 0.00 -0.01 -0.01 | 0.00 0.00 | -2.83 -2.84", "C5 | 1.96 -2.05 -0.49 | 0.00 -0.01 0.00 | 0.00 0.01 | -2.81 -2.83", "C6 | -1.27 -2.06 -0.49 | -0.01 -0.02 0.00 | 0.00 0.01 | -2.81 -2.82", "C7 | -1.22 3.33 -0.45 | 0.01 0.03 0.00 | 0.00 0.05 | -2.81 -2.83", "C8 | 1.92 3.34 -0.45 | 0.00 0.05 0.00 | 0.00 0.05 | -2.81 -2.83"]}, "curves_in_HSE06": {"columns": "x | Q in u½Å | the cell's energy in eV above its own minimum, of C_i–F_i(-1) | of C_i–F_i(-2). Brackets mark a point that the curve leaves out, as one charge's electrons are changing their state there or before it, and a dash one that wasn't obtained.", "points": ["-2.30 | -2.24 | 2.602 | –", "-1.69 | -1.64 | 1.401 | –", "-1.11 | -1.08 | 0.601 | (1.746)", "-0.54 | -0.52 | 0.141 | 1.067", "0.00 | 0.00 | 0.000 | 0.478", "0.25 | 0.24 | 0.030 | 0.274", "0.50 | 0.49 | 0.121 | 0.124", "0.75 | 0.73 | 0.272 | 0.031", "1.00 | 0.97 | 0.481 | 0.000", "1.53 | 1.49 | 1.115 | 0.146", "2.07 | 2.01 | 2.015 | 0.607", "2.61 | 2.54 | 3.177 | 1.406", "3.18 | 3.09 | 4.667 | 2.610"]}, "host_crystal": {"primitive_cell_Å": ["3.0779 0.0000 0.0000", "-1.5390 2.6655 0.0000", "0.0000 0.0000 10.0772"], "supercell_matrix": [[0, 4, 0], [2, -1, -1], [-5, -2, 0]], "nearest_image_Å": 12.3, "means_over_directions_in_r²SCAN": {"optical_permittivity": 6.64, "static_permittivity": 10.0, "mean_longitudinal_optical_phonon_meV": 121}, "masses_of_one_band_and_valley_in_HSE06": {"electron": {"density_of_states": 0.35, "harmonic_mean": 0.34}, "hole": {"density_of_states": 1.6, "harmonic_mean": 0.68}}}, "notes_on_the_results": {"notes_with_values_in_HSE06_unless_they_name_another_method": ["In the search for starts C_i–F_i(-1) had another spin within 0.1 eV, so its spin is undecided.", "In r²SCAN the search's lowest C_i–F_i(-1) had a net spin of 2 μB, but that method's values here are at HSE06's spin."]}, "run_times": ["HSE06 relaxation and search for lower electronic states in our DFT code, 3 runs (162 atoms): 30 to 36 s each on one H100.", "HSE06 in our DFT code: both charges' relaxations, the points of both curves, and the searches for lower electronic states (162 atoms): 227 s on one H100.", "HSE06 relaxation of the perfect supercell, and band edges in the primitive cell, in our DFT code (160 atoms): 17 s on one H200.", "HSE06 electron–phonon couplings with the band edges in our DFT code (162 atoms): 149 s on one H100.", "DD-r²SCAN in our DFT code: both charges' relaxations, the points of both curves, and the searches for lower electronic states (162 atoms): 358 s on one H100.", "DD-r²SCAN relaxation of the perfect supercell, and band edges in the primitive cell, in our DFT code (160 atoms): 17 s on one H200.", "HISS in our DFT code: both charges' relaxations, the points of both curves, and the searches for lower electronic states (162 atoms): 363 s on one H100.", "HISS relaxation of the perfect supercell, and band edges in the primitive cell, in our DFT code (160 atoms): 24 s on one H200.", "r²SCAN in our DFT code: both charges' relaxations, the points of both curves, and the searches for lower electronic states (162 atoms): 1,655 s on 32 vCPUs (AMD EPYC 9755).", "r²SCAN relaxation of the perfect supercell, and band edges in the primitive cell, in our DFT code (160 atoms): 28 s on 32 vCPUs (AMD EPYC)."]}